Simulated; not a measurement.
{"formula": "Mg3Ir3Ga2B", "space_group": "P-62m", "property": "orbital make-up of the electronic states", "method": {"name": "r²SCAN, with Löwdin's projections of the states", "program": "our DFT code", "known_error": "In our tests on 61 crystals, our DFT code and VASP agreed within 0.05 eV on a centre and 1 point on a share nine times in ten, but another choice of orbitals often changes a share by 10 to 60% of itself, and typically moves a centre by 0.1 eV, or by 0.3 for an early metal's d and 0.7 for a metal's p."}, "notes": ["Our DFT code projects the states on free atoms' orbitals, made orthogonal by Löwdin's method, and our own script averages over energy, so counts and shares are approximate.", "A shell's centre is the mean energy of the middle 80% of its filled states, over all its element's atoms, and its marks are the means around their 10% and 90% points. Its count includes its share of the bonds, so a formally empty shell has one too.", "Energies are from the Fermi level, and states are counted down to −12 eV, or −17 for Ga 4s, Ga 4p and B 2p. A shell may have gaps between its marks, so its centre is a mean and needn't be a level. Weight in a distant band can pull a mark far out, and the centre too.", "Densities of states are of both spins, and are converged to about 5%, except beside narrow peaks and in dips. Those at the Fermi level are averaged over about 0.1 eV, so beside a steep edge they take in its tail.", "The rest of the states lies in shells that aren't named, such as most elements' outer s, or in no orbital, as between the atoms. Most metals' empty p shells aren't projected on, so their neighbours' counts and shares take in part of that weight.", "These states are calculated without spin–orbit coupling, which would split Ir 5d."], "structure": {"cell": {"a": 6.824, "c": 3.12}, "sites": [["Mg", "3f", 0.3767, 0, 0], ["Ir", "3g", 0.7578, 0, 0.5], ["Ga", "2d", "1/3", "2/3", 0.5], ["B", "1a", 0, 0, 0]], "relaxed_in": "r²SCAN", "starting_structure": "a calculated one from the Alexandria database"}, "values": {"filled_shells": {"Ir 5d": {"electrons_per_atom": 8.2, "centre_eV": -3.19, "lower_mark_eV": -5.8, "upper_mark_eV": -1.4}, "Ga 4s": {"electrons_per_atom": 1.4, "centre_eV": -7.26, "lower_mark_eV": -9.5, "upper_mark_eV": -2.7}, "Ga 4p": {"electrons_per_atom": 2.9, "centre_eV": -3.62, "lower_mark_eV": -7.3, "upper_mark_eV": -0.7}, "B 2p": {"electrons_per_atom": 2.7, "centre_eV": -5.05, "lower_mark_eV": -7.2, "upper_mark_eV": -1.6}}, "states_at_the_fermi_level_per_eV_per_atom": 0.35, "mean_states_per_eV_per_atom_in_ranges_from_the_fermi_level": {"−1.5 to 0 eV": 0.34, "−0.3 to 0 eV": 0.33, "0 to 0.3 eV": 0.27, "0 to 1.5 eV": 0.27}, "shares_at_the_fermi_level_percent": {"Ir 5d": 48, "Ga 4p": 32, "B 2p": 4, "Ga 4s": 3, "the rest": 13}, "states_at_the_fermi_level_per_eV_per_atom_of_its_element": {"Ir 5d": 0.5, "Ga 4s": 0.05, "Ga 4p": 0.49, "B 2p": 0.13}}, "ground_state": {"method": "r²SCAN", "program": "our DFT code", "energy_above_hull_meV_per_atom": 97, "magnetic_order": "none"}, "notes_on_the_results": {"notes": ["Within 1.5 eV of the Fermi level the density of states, per eV and atom and averaged over about 0.1 eV, is highest (0.84) at −1.45 eV. Within 1.5 eV of the Fermi level it is lowest (0.19) at +0.30 eV."]}, "run_times": {"this_property": ["Our DFT code, r²SCAN single point with density of states (9 atoms, 396 k-points, 2,541-point k-mesh for the density of states): 82 s on 4 vCPUs (Intel Xeon)."]}}